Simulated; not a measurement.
{"formula": "Ba3SeO6", "space_group": "R-3", "property": "effective masses", "method": {"name": "r²SCAN without spin–orbit coupling or phonons, as the bare bands' conductivity masses, averaged over each edge's carriers at 300 K", "program": "The DFT code and BoltzTraP2 26.3.1", "known_error": "We have no test on bands as narrow as its holes', whose masses depend strongly on the functional, and whose real carriers often hop as small polarons, while in our tests the electrons' masses of 12 semiconductors were 8% off HSE06's."}, "notes": ["A carrier's mass is the harmonic mean over directions.", "The distance to the next band is the least at one k-point, among the states within 0.1 eV of the edge.", "Coordinates of k are in the reciprocal axes of the conventional cell.", "The remaining notes are on the crystal's structure and ground state.", "The gap in r²SCAN is typically 20 to 30% too narrow, by our tests."], "values": {"electron_mass_mₑ": 0.64, "electron_masses_by_direction_mₑ": {"in the ab plane": 0.63, "along c": 0.66}, "electron_density_of_states_mass_mₑ": 1.3, "effective_density_of_conduction_states_at_300_K_per_cm3": 3.7e+19, "conduction_bottom_at": "zone-boundary point k = (0, 0.5, 1)", "distance_to_the_next_conduction_band_eV": 2.19, "hole_mass_mₑ": 6.5, "hole_masses_by_direction_mₑ": {"in the ab plane": 7.4, "along c": 5.3}, "hole_density_of_states_mass_mₑ": 20, "effective_density_of_valence_states_at_300_K_per_cm3": 2.2e+21, "valence_top_at": "zone-boundary point k = (0, 0.5, 1)", "distance_to_the_next_valence_band_eV": 0.02}, "structure": {"cell": {"a": 6.13, "c": 14.603}, "sites": [["Ba", "3a", 0, 0, 0], ["Ba", "6c", 0, 0, 0.2531], ["Se", "3b", 0, 0, 0.5], ["O", "18f", 0.0591, 0.4831, 0.2385]], "relaxed_in": "r²SCAN", "starting_structure": "a calculated one, made by putting other elements into a structure from the Materials Project or the Crystallography Open Database and relaxing it with the learned potential PET-OMat"}, "ground_state": {"method": "r²SCAN", "program": "dft", "energy_above_hull_meV_per_atom": 2, "magnetic_order": "none"}, "run_times": {"this_property": ["r²SCAN single point with band energies, 2 runs (10 atoms, 4×4×4 k-mesh): 12 s (bands at 60 k-points) and 12 s (bands at 68 k-points) on 4 vCPUs (AMD EPYC).", "r²SCAN single point with band energies, 4 runs (10 atoms, 4×4×4 k-mesh): from 8 s (bands at 320 k-points) to 11 s (bands at 271 k-points) on 16 vCPUs (AMD EPYC), summing to 39 s.", "BoltzTraP2, band interpolation and Boltzmann transport (10 atoms, 4 bands, 647 irreducible k-points): 33 s on 4 vCPUs (AMD EPYC).", "Together these used 14 vCPU-minutes."]}}